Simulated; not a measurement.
{"formula": "Mg6Ag5In", "space_group": "Immm", "property": "electric field gradients and quadrupole couplings", "method": {"name": "r²SCAN", "program": "dft", "known_error": "In our tests on 74 crystals, 83 quadrupole couplings of various elements lay typically 10% from the measured ones, and within 25% four times in five, though small ones can be far off."}, "notes": ["Spin–orbit coupling is left out, which can move the gradients at and beside In. In our tests it moved some heavy elements' by next to nothing, and Bi's in Bi₂Se₃ by over half."], "caution": "Some of these results are doubtful; see the notes after them.", "values": {"sites": null}, "structure": {"cell": {"a": 4.686, "b": 6.782, "c": 14.1}, "sites": [["Mg", "4g", 0, 0.2353, 0], ["Mg", "8l", 0, 0.2572, 0.3281], ["Ag", "2b", 0, 0.5, 0.5], ["Ag", "4i", 0, 0, 0.1668], ["Ag", "4j", 0.5, 0, 0.3376], ["In", "2c", 0.5, 0.5, 0]], "relaxed_in": "r²SCAN", "starting_structure": "a calculated one from the Alexandria database"}, "ground_state": {"method": "r²SCAN", "program": "dft", "energy_above_hull_meV_per_atom": 4, "magnetic_order": "none"}, "notes_on_the_results": {"notes": ["The gradients are for atoms at rest. Vzz is the tensor's principal value of largest size, in 10²¹ V/m², and η its asymmetry. C_Q is the size of eQVzz/h, for ¹¹⁵In, which has spin 9/2 and Q = +772 mb (Stone, IAEA, INDC(NDS)-0833, 2021). A site's number counts its element's sites in the structure's order. None is given as a value, since a gradient at In didn't settle.", "The gradient at In didn't settle, since its Vzz of about −1.19 changes by 0.47 on a coarser mesh of k-points.", "Vzz at other sites: Mg1 +0.18 (with η = 0.95, so of unsure sign), Mg2 +0.23, Ag1 +2.05 (with η = 0.95, so of unsure sign), Ag2 −0.35, Ag3 +0.56. Vzz at Ag2 and Ag3 is unsure, since it changes much with the k-points.", "At another element's site that isn't called unsure, a coarser mesh of k-points may change the gradient by up to a quarter, or by 0.04 × 10²¹ V/m² where it is small."]}, "run_times": {"this_property": ["r²SCAN single point with electric field gradients, 2 runs (12 atoms): 8 s (432 k-points) and 12 s (960 k-points) on 16 vCPUs (AMD EPYC)."]}}